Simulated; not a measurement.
{"formula": "Zr6IrCu5", "space_group": "Cmmm", "property": "relaxed structure and formation energy", "method": {"name": "r²SCAN", "program": "dft", "known_error": "On alloys and other crystals with few anions or none in our tests, it missed measured formation enthalpies by 0.05 eV per atom and volumes by 1.5% on average. Its competing phases and elements may have used any of our builds. Put on one zero, their energies agreed within 0.13 meV per atom in nine of ten, but about one magnetic run in fifty ended in another state."}, "notes": ["A learned potential took the relaxation's first steps, and DFT finished it. No distortion of lower symmetry was looked for, except any that an order of spins or orbitals brings, so the crystal may be unstable against one.", "The values with spin–orbit coupling rest on a further run, with no atom moved and the spins started along c. All the others leave it out.", "The hull is built from a list of measured and predicted phases of these elements, in the same method. Most of those were relaxed by a learned potential and then loosely by DFT, which in a few left the potential's cell as it was.", "In our tests the cohesive energies of 22 transition metals missed by 0.4 eV per atom on average, and a compound carries its elements' errors in proportion.", "The states at the Fermi level are averaged over about 0.1 eV.", "A label such as Zr1 counts that element's sites, in the structure's order.", "The formation energy is relative to ω-Zr (lower in r²SCAN than its usual form), fcc Ir and fcc Cu.", "Our list of phases has no other structure of this formula, so none was compared."], "caution": "Some of these results are doubtful; see the notes after them.", "structure": {"cell": {"a": 4.594, "b": 13.779, "c": 6.591}, "sites": [["Zr", "4k", 0, 0, 0.249], ["Zr", "8n", 0, 0.334, 0.2511], ["Ir", "2b", 0.5, 0, 0], ["Cu", "2c", 0.5, 0, 0.5], ["Cu", "4i", 0, 0.1727, 0], ["Cu", "4j", 0, 0.1637, 0.5]], "relaxed_in": "r²SCAN", "before_relaxation": {"source": "a calculated one from the Alexandria database", "space_group": "Cmmm", "cell": {"a": 4.632, "b": 13.885, "c": 6.606}, "sites": [["Zr", "4k", 0, 0, 0.2488], ["Zr", "8n", 0, 0.335, 0.2507], ["Ir", "2b", 0.5, 0, 0], ["Cu", "2c", 0.5, 0, 0.5], ["Cu", "4i", 0, 0.1747, 0], ["Cu", "4j", 0, 0.1651, 0.5]]}}, "values": {"formation_energy_eV_per_atom": -0.269, "energy_above_hull_meV_per_atom": 54, "cohesive_energy_eV_per_atom": 5.33, "band_gap_eV": 0.0, "states_at_fermi_level_per_eV_per_atom": 0.85, "unenhanced_sommerfeld_coefficient_mJ_per_K2_per_mol_of_atoms": 2.0, "density_g_per_cm3": 8.42, "volume_Å3_per_atom": 17.38, "magnetic_order": "ferrimagnetic", "kind_of_order_is_decided_in_this_method": false, "net_moment_μB_per_formula_unit": 1.91, "formation_energy_with_spin_orbit_eV_per_atom": -0.27, "band_gap_with_spin_orbit_eV": 0.0, "states_at_fermi_level_with_spin_orbit_per_eV_per_atom": 0.85, "dimensions_of_bonding": 3, "is_polar": false, "nearest_neighbours_Å": {"Zr–Cu": 2.77, "Zr–Ir": 2.82}, "neighbours": {"Zr1": "6 Cu (2 at 2.80, 2 at 2.83 and 2 at 2.89 Å), 2 Ir at 2.82 Å and 6 Zr (4 at 3.24, 1 at 3.28 and 1 at 3.31 Å)", "Zr2": "7 Cu at 2.77 to 2.86 Å, 1 Ir at 2.82 Å and 6 Zr at 3.24 to 3.31 Å", "Ir": "8 Zr at 2.82 Å and 6 Cu (2 at 3.30 and 4 at 3.31 Å)", "Cu1": "8 Zr (4 at 2.82 and 4 at 2.83 Å), 4 Cu at 3.22 Å and 2 Ir at 3.30 Å", "Cu2": "8 Zr (2 at 2.77, 4 at 2.83 and 2 at 2.89 Å), 4 Cu (2 at 3.13 and 2 at 3.30 Å) and 2 Ir at 3.31 Å", "Cu3": "8 Zr (2 at 2.80, 4 at 2.82 and 2 at 2.86 Å) and 6 Cu (2 at 3.22, 2 at 3.30 and 2 at 3.31 Å)"}, "lowest_mixture_of_other_formulas": [{"formula": "Zr7Cu10", "space_group": "Cmce", "share_of_atoms": 0.654, "formation_energy_eV_per_atom": -0.183, "structure_is_from": "the Materials Project"}, {"formula": "Zr2Ir", "space_group": "Pnma", "share_of_atoms": 0.25, "formation_energy_eV_per_atom": -0.765, "structure_is_from": "Alexandria"}, {"formula": "Zr2Cu", "space_group": "I4/mmm", "share_of_atoms": 0.096, "formation_energy_eV_per_atom": -0.128, "structure_is_from": "the Materials Project"}], "energy_above_that_mixture_meV_per_atom": 54}, "notes_on_the_results": {"notes": ["The magnetic order is undecided, since the lowest states are too close to rank with confidence. DFT often gives a metal weak moments that the real one lacks, so this one's may not be real."]}, "run_times": {"relaxation_and_ground_state": ["The learned potential PET-MAD, first guess at the structure, which DFT may not use (12 atoms): 11 s on 4 vCPUs (AMD EPYC).", "r²SCAN single point, 6 runs (12 atoms): from 18 s (160 k-points, light settings) to 1.8 min (160 k-points, spin-polarised, light settings) on 4 vCPUs, summing to 4.7 min.", "r²SCAN single point, 24 runs (spin-polarised): from 16 s (24 atoms, 80 k-points, light settings) to 86 s (24 atoms, 96 k-points, light settings) on 16 vCPUs, summing to 17 min.", "r²SCAN relaxation (12 atoms, 192 k-points, spin-polarised, 5 steps): 26 s on 16 vCPUs (Intel Xeon).", "r²SCAN single point with band energies (12 atoms, 432 k-points, bands at 188 k-points, spin-polarised): 43 s on 16 vCPUs (AMD EPYC).", "r²SCAN single point with density of states (12 atoms, 135 k-points, 1,080-point k-mesh for the density of states, spin-polarised): 21 s on 16 vCPUs (AMD EPYC).", "r²SCAN+SOC single point with density of states (12 atoms, 135 k-points, 1,080-point k-mesh for the density of states): 74 s on 16 vCPUs (AMD EPYC).", "Together these used 5.7 vCPU-hours."]}}